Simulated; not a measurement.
{"formula": "Y2AgAuSe4", "space_group": "P-6m2", "property": "Mössbauer parameters", "of": {"nucleus": "197Au"}, "method": {"name": "r²SCAN+rVV10", "program": "dft", "known_error": "Those of linear gold(I) were 11 to 38% too small, and those of square-planar gold(III) up to 1.9 mm/s off, most of all where the measured one is near zero."}, "notes": ["Spin–orbit coupling is left out, which can move the gradients at and beside Au. In our tests it moved some heavy elements' by next to nothing, and Bi's in Bi₂Se₃ by over half.", "The remaining notes are on the crystal's structure and ground state.", "r²SCAN+rVV10 puts Cu's and Ag's filled d levels too high, so such a compound's gap is typically 0.6 to 1.1 eV too narrow, and can close.", "With spin–orbit coupling a gap in r²SCAN+rVV10 is usually too narrow, so it needn't be nearer the real one than the gap without."], "structure": {"cell": {"a": 4.192, "c": 15.698}, "sites": [["Ag", "1a", 0, 0, 0], ["Y", "2h", "1/3", "2/3", 0.2522], ["Au", "1f", "2/3", "1/3", 0.5], ["Se", "2g", 0, 0, 0.1561], ["Se", "2i", "2/3", "1/3", 0.3474]], "relaxed_in": "r²SCAN+rVV10", "starting_structure": "a calculated one from the Open Quantum Materials Database"}, "values": {"sites": {"Au": {"isomer_shift_mm_per_s": null, "quadrupole_splitting_mm_per_s": -4.36, "Vzz_1e21_V_per_m2": -41.1, "asymmetry": 0, "Vzz_axis": "along c (towards a neighbouring Se)"}}}, "ground_state": {"method": "r²SCAN+rVV10", "program": "dft", "energy_above_hull_meV_per_atom": 136, "magnetic_order": "none"}, "notes_on_the_results": {"notes": ["The parameters are for atoms at rest. Velocities are for the γ ray of 77.3 keV. The splitting has the sign of eQVzz, for the ground level's tabulated quadrupole moment Q of +547 mb (Stone, IAEA, INDC(NDS)-0833, 2021).", "At Au the isomer shift comes out as +1.09 mm/s.", "By Löwdin's projections in the DFT code, Au's d orbitals hold 9.75 electrons, and dxy + dx²−y² − (dxz + dyz)/2 − dz² is +0.22, with z along the axis of Vzz. These counts move charge from anions to cations, so they compare only between sites with like neighbours, and to about 0.03 electron. A positive imbalance makes Vzz more positive, but uneven p orbitals, which aren't counted, often outweigh it.", "The isomer shift is against a source in Pt, from the density at the nucleus by a straight line that is fitted to the measured shifts of 12 sites. It misses those by nearly a fifth of their range, so the shift isn't given as a value."]}, "run_times": {"this_property": ["r²SCAN+rVV10 single point with electric field gradients (8 atoms, 243 k-points): 24 s on 4 vCPUs (Intel Xeon).", "r²SCAN+rVV10 single point (8 atoms, 243 k-points): 27 s on 4 vCPUs (AMD EPYC).", "Together these used 3.4 vCPU-minutes."]}}